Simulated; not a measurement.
{"stack_from_the_bottom_up": "Mo(110) | about 10 Å of melt-quenched TiN | Mo(110)", "subject": "The electrical resistance and the adhesion of a thin melt-quenched film between two conductors, as at the floor of a via in a chip's wiring.", "series": ["Conductors on both sides of about 10 Å of melt-quenched TiN (what changes is the conductor)", "Films of melt-quenched TiN between two crystals of Mo(110) (what changes is the film's thickness)", "Liners between two crystals of Mo(110) (what changes is the liner, which is one sheet, a film of about 1 nm, or a few such films)"], "method": {"structure": "Plane-wave PAW r²SCAN in our DFT code, at 0 K, with a smooth cutoff centred on 510 eV and no spin–orbit coupling. The slab has 196 atoms and 84 Å², with vacuum beyond it and a dipole correction. Its crystals share one plane lattice, at which each bulk was relaxed along the normal. Each lead's outer planes keep that bulk's spacing, and the upper ones move as one block. The rest was relaxed with 10 k-points in the plane and 0.2 eV of Gaussian smearing, without spin.", "search": "The film's atoms were placed at random and heated to 4750 K between frozen leads, at a chosen density, on the learned potential PET-MAD-XS. It was cooled at once or within up to 7 ps (with every mass set to 40 u), and then briefly warmed to 700 K with the leads and its thickness free. Of 45 such quenches, PET-MAD picked the lowest that kept both leads whole and were nowhere much ordered, or else the least ordered. r²SCAN relaxed 3, which can order one further, and its lowest is given. So they're small samples of a very fast quench, chosen against order, and neither the film's lowest form nor a deposited film.", "resistance": "Landauer transmission at zero bias between two semi-infinite perfect crystals, from plane-wave PAW DFT in our DFT code, in r²SCAN, PBEsol and LDA, all on one structure. The junction's potential comes from a slab of 316 atoms, with about 15 Å or more of each crystal, k-points that span 38 Å or more, a Gaussian smearing of 0.1 eV and no search for lower electronic states. Each crystal's potential comes from a bulk run of its own. The plane waves fade out smoothly around 510 eV in r²SCAN, 480 eV in PBEsol and 510 eV in LDA. The conductance per area, G, is averaged over the electrons' energies at 300 K, with the atoms at rest, and is summed over 62 inequivalent k-points in r²SCAN, on a fixed mesh of 12×10. With G₁ and G₂ the perfect crystals' ballistic conductances, the specific resistance is 1/G − (1/G₁ + 1/G₂)/2, a formula that takes the arriving electrons' directions to be randomised. G is both spins' sum, as if they mixed freely in the crystals. 1 fΩ m² is 10⁻¹⁵ Ω m².", "adhesion": "The stack is parted at the weakest rigid cut that was found, which may run through the film, along one of its faces or just inside a lead. The rigid work of separation leaves each half's atoms as they were. The potentials ranked 73 partings, and r²SCAN their best 3. The relaxed work is the same cut's, and is lowered by any energy that the quenched film frees by rearranging, so that cut or another may relax to much less. The whole film is also parted rigidly from each lead, which strips off any of its light atoms that have bonded to that lead, and can leave one with no neighbour. Each half keeps the stack's plane lattice, and for the relaxed work was shaken and relaxed by r²SCAN, with no search for reconstructions. The energies are single points with 22 k-points and 0.15 eV of smearing, extrapolated to none, each with a search for lower electronic states, which tries other magnetic orders in r²SCAN only. PBEsol and RPBE use r²SCAN's structures, scaled evenly to their own mean volume of the two leads."}, "checks_and_errors": {"resistance": "This method missed its lab check. On sharp joins of 27 pairs of elemental metals, the main method differed from the resistances measured in cold, mostly sputtered multilayers by a factor of 1.8 on average, with 16 too high, and several off by over threefold. A magnet counted by a quarter of the sum of its two spins' resistances. Without the 4 pairs that mix most in those samples the mean factor was 1.6. Where two pairs' measurements differ by over 75%, it ordered them rightly 83% of the time. Through a layer of h-BN it was many orders of magnitude under the one measurement, whose transferred sheet may not have been in clean contact. We found no usable measurement for a conducting liner, a residue or a compound's join. As a second code, SIESTA with TBtrans repeated 88 of our smaller junctions in PBEsol, on the same structures and by the same formula. Of those, 53 had a liner or residue, and 81 were drawn at random. It gave no result on 2 more. It hadn't finished 2 more. Our DFT code's whole resistance differed from SIESTA's by a median 1.9%, and by at most 17%.", "adhesion": "Works of adhesion missed our lab check, on 12 similar pairs, nearly all with Cu. Clean cells at 0 K differed from the measurements, most of which were made hot, by 99% of their size on average (10 too high).", "our_tests_of_these_stacks": "In 12 stacks without a quenched film, longer leads with refined k-points moved the resistance by under 4%, but by 9% through graphene, and in eight denser k-points moved the work by under 1%. The other samples show how much the arrangement matters. No wider repeat or slower quench was tried.", "limits": "Each sample is one small periodic patch, whose atoms are at rest. Semilocal functionals can make an oxide or a nitride conduct too well."}, "layers_in_r²SCAN": {"lower Mo": {"crystal": "bcc", "surface_cells": 12, "principal_strains_in_the_plane_percent": [0.0, 0.0], "strain_along_the_normal_percent": 0.0}, "TiN": {"atoms": {"Ti": 38, "N": 38}, "atoms_per_nm2": 90.2, "range_of_their_heights_A": 9.83}, "upper Mo": {"crystal": "bcc", "surface_cells": 12, "principal_strains_in_the_plane_percent": [0.0, 0.0], "strain_along_the_normal_percent": 0.0, "least_angle_between_its_closest_rows_and_those_of_the_crystal_below_deg": 0}}, "resistance": {"by_method": {"r²SCAN": {"specific_resistance_fOhm_m2": 4.1, "conductance_per_fOhm_m2": 0.2016, "perfect_crystal's_ballistic_conductance_per_fOhm_m2": 1.16, "percent_of_channels_reflected": 82.6, "specific_resistance_by_spin_fOhm_m2": {"up": 8.16, "down": 8.23}, "change_in_the_resistance_on_every_other_k_point_percent": -0.3}, "PBEsol": {"specific_resistance_fOhm_m2": 3.78, "conductance_per_fOhm_m2": 0.2165, "perfect_crystal's_ballistic_conductance_per_fOhm_m2": 1.2, "percent_of_channels_reflected": 81.9, "specific_resistance_by_spin_fOhm_m2": {"up": 7.56, "down": 7.56}, "change_in_the_resistance_on_every_other_k_point_percent": 0.0}, "LDA": {"specific_resistance_fOhm_m2": 3.73, "conductance_per_fOhm_m2": 0.2195, "perfect_crystal's_ballistic_conductance_per_fOhm_m2": 1.21, "percent_of_channels_reflected": 81.9, "specific_resistance_by_spin_fOhm_m2": {"up": 7.46, "down": 7.46}, "change_in_the_resistance_on_every_other_k_point_percent": 0.0}}, "range_across_methods_as_percent_of_their_mean": 9.5, "what_it_adds_to_a_via_of_10_by_10_nm_in_r²SCAN_ohm": 41.0, "spin": "r²SCAN's resistance is with spin, and with moments of up to 0.3 μB at or near the film. Without spin the same structure has 4.06 fΩ m² (within 1%). PBEsol and LDA lost those moments, which may be an artefact of r²SCAN, so the value without spin is the one to compare across methods.", "r²SCAN_without_spin": {"specific_resistance_fOhm_m2": 4.06, "conductance_per_fOhm_m2": 0.203, "perfect_crystal's_ballistic_conductance_per_fOhm_m2": 1.16, "percent_of_channels_reflected": 82.5, "change_in_the_resistance_on_every_other_k_point_percent": -0.5}}, "adhesion": {"the weakest cut": {"rigid_work_of_separation_J_m2": {"r²SCAN": 4.89, "PBEsol": 5.06, "RPBE": 4.0}, "relaxed_work_of_separation_J_m2": {"r²SCAN": 3.26, "PBEsol": 3.42, "RPBE": 2.56}, "where": "The cut leaves 28 Ti + 27 N of the film below it and 11 N + 10 Ti above.", "work_functions_of_the_relaxed_faces_in_r²SCAN_eV": {"lower half": 3.44, "upper half": 4.21}}, "lower Mo | TiN": {"rigid_work_of_parting_the_whole_film_from_that_lead_J_m2": {"r²SCAN": 6.79, "PBEsol": 7.05, "RPBE": 5.78}}, "TiN | upper Mo": {"rigid_work_of_parting_the_whole_film_from_that_lead_J_m2": {"r²SCAN": 4.99, "PBEsol": 5.33, "RPBE": 4.21}}}, "other_samples": [{"r²SCAN_energy_over_the_given_form_J_m2": 0.143, "r²SCAN_specific_resistance_fOhm_m2": 4.49, "spin": "Unlike the given form's, its transmission has no moments.", "r²SCAN_rigid_work_of_separation_J_m2": 4.63, "r²SCAN_relaxed_work_of_separation_J_m2": 3.01, "notes": ["The film is disordered, apart from any layering.", "The cut leaves 15 Ti + 14 N of the film below it and 24 N + 23 Ti above.", "As the halves relaxed, 29 of the film's 76 atoms moved by over 0.5 Å, and the furthest went 1.1 Å."]}, {"r²SCAN_energy_over_the_given_form_J_m2": 0.283, "r²SCAN_specific_resistance_fOhm_m2": 3.39, "spin": "Unlike the given form's, its transmission has no moments.", "r²SCAN_rigid_work_of_separation_J_m2": 4.55, "r²SCAN_relaxed_work_of_separation_J_m2": 3.21, "notes": ["The film is disordered, apart from any layering.", "The cut parts the whole film cleanly from the upper lead.", "As the halves relaxed, 5 of the film's 76 atoms moved by over 0.5 Å, and the furthest went 1.7 Å."]}], "with_copper_for_comparison": {"Cu(111) | about 10 Å of melt-quenched TiN | Cu(111)": {"specific_resistance_fOhm_m2": {"r²SCAN": 4.5, "PBEsol": 4.15, "LAK": 4.62}, "rigid_work_of_separation_J_m2": {"r²SCAN": 2.14, "PBEsol": 2.34, "RPBE": 1.53}, "notes": ["The cut parts the whole film cleanly from the lower lead."]}}, "bonds_and_charges_in_r²SCAN": {"TiN": {"its_atoms": {"N": {"atoms": 38, "mean_bader_charge_e": -1.72, "mean_hirshfeld_moment_muB": 0.0}, "Ti": {"atoms": 38, "mean_bader_charge_e": 1.59, "mean_hirshfeld_moment_muB": 0.02}}, "their_neighbours": {"N-N": {"shortest_A": 2.65}, "N-Ti": {"shortest_A": 1.85, "within_2.59_A": {"for_each_atom": 4.2, "mean_A": 2.09}}, "N-Mo": {"shortest_A": 1.99, "within_2.59_A": {"for_each_atom": 0.9, "mean_A": 2.14}}, "Ti-N": {"shortest_A": 1.85, "within_2.59_A": {"for_each_atom": 4.2, "mean_A": 2.09}}, "Ti-Ti": {"shortest_A": 2.56, "within_3.48_A": {"for_each_atom": 7.6, "mean_A": 3.02}}, "Ti-Mo": {"shortest_A": 2.6, "within_3.48_A": {"for_each_atom": 1.8, "mean_A": 3.03}}}, "the_leads'_atoms_that_it_touches_beyond_that_range": {"Mo": {"atoms": 24, "mean_bader_charge_e": 0.19, "mean_hirshfeld_moment_muB": 0.0}}}, "the leads' deeper relaxed planes": {"lower Mo": {"Mo": {"atoms": 24, "mean_bader_charge_e": 0.02, "mean_hirshfeld_moment_muB": 0.0}}, "upper Mo": {"Mo": {"atoms": 24, "mean_bader_charge_e": 0.02, "mean_hirshfeld_moment_muB": 0.0}}}, "net_bader_charge_e_per_nm2": {"lower Mo": 3.9, "TiN": -5.8, "upper Mo": 1.9}}, "notes": ["The film is disordered, apart from any layering: in its most ordered slice of 16 heavy atoms, the strongest Bragg peak off the normal has 0.84 of a lattice's amplitude, against 0.69 for random places.", "Of its 38 N atoms, the lower lead bonds to 7 and the upper to 6. So its formula is only what was put in, and its own metal has less N to itself than in bulk TiN.", "As the halves relaxed, 8 of the film's 76 atoms moved by over 0.5 Å, and the furthest went 1.2 Å.", "In PBEsol and LDA: some or all of the moments that the run started with faded.", "The largest moment between the leads is 0.3 μB in r²SCAN, 0.0 μB in PBEsol and 0.0 μB in LDA.", "r²SCAN found moments of up to 0.2 μB in the stack, 1.1 μB in the lower half, 0.2 μB in the upper half, 1.4 μB in the rigid lower half and 0.4 μB in the rigid upper half, counting the slab's far faces.", "PBEsol found moments of up to 0.7 μB in the lower half and 0.8 μB in the rigid lower half, counting the slab's far faces.", "RPBE found moments of up to 0.9 μB in the lower half and 1.1 μB in the rigid lower half, counting the slab's far faces."], "structure": {"about": "The relaxed slab. Its first 24 atoms and its next 24 are perfect crystal, which the lower and the upper lead continue.", "cell_A": [[8.9117, 0.0, 0.0], [-4.4559, 9.4523, 0.0], [0.0, 0.0, 43.0]], "atoms_A": [["Mo", 4.456, 3.151, 8.728], ["Mo", 6.684, 1.575, 8.728], ["Mo", 0.0, 0.0, 8.728], ["Mo", -2.228, 7.877, 8.728], ["Mo", 0.0, 6.302, 8.728], ["Mo", 2.228, 4.726, 8.728], ["Mo", 2.228, 1.575, 8.728], ["Mo", 4.456, 0.0, 8.728], ["Mo", 2.228, 7.877, 8.728], ["Mo", 4.456, 6.302, 8.728], ["Mo", -2.228, 4.726, 8.728], ["Mo", 0.0, 3.151, 8.728], ["Mo", 4.456, 1.575, 6.5], ["Mo", 6.684, 0.0, 6.5], ["Mo", 4.456, 7.877, 6.5], ["Mo", -2.228, 6.302, 6.5], ["Mo", 0.0, 4.726, 6.5], ["Mo", 2.228, 3.151, 6.5], ["Mo", 2.228, 0.0, 6.5], ["Mo", 0.0, 7.877, 6.5], ["Mo", 2.228, 6.302, 6.5], ["Mo", 4.456, 4.726, 6.5], ["Mo", 6.684, 3.151, 6.5], ["Mo", 0.0, 1.575, 6.5], ["Mo", 6.96, 3.621, 34.457], ["Mo", 0.277, 2.045, 34.457], ["Mo", 2.504, 0.47, 34.457], ["Mo", 0.277, 8.347, 34.457], ["Mo", 2.504, 6.772, 34.457], ["Mo", 4.732, 5.196, 34.457], ["Mo", 4.732, 2.045, 34.457], ["Mo", 6.96, 0.47, 34.457], ["Mo", 4.732, 8.347, 34.457], ["Mo", -1.951, 6.772, 34.457], ["Mo", 0.277, 5.196, 34.457], ["Mo", 2.504, 3.621, 34.457], ["Mo", -1.951, 5.196, 36.685], ["Mo", 0.277, 3.621, 36.685], ["Mo", 2.504, 2.045, 36.685], ["Mo", 4.732, 0.47, 36.685], ["Mo", 2.504, 8.347, 36.685], ["Mo", 4.732, 6.772, 36.685], ["Mo", 4.732, 3.621, 36.685], ["Mo", 6.96, 2.045, 36.685], ["Mo", 0.277, 0.47, 36.685], ["Mo", -1.951, 8.347, 36.685], ["Mo", 0.277, 6.772, 36.685], ["Mo", 2.504, 5.196, 36.685], ["Mo", 4.399, 7.735, 15.45], ["Mo", -2.198, 6.326, 15.413], ["Mo", -0.118, 4.787, 15.413], ["Mo", 2.105, 3.18, 15.407], ["Mo", 4.323, 1.639, 15.534], ["Mo", 2.332, 9.393, 15.403], ["Mo", 2.033, 6.283, 15.638], ["Mo", 4.435, 4.677, 15.506], ["Mo", 6.739, 3.193, 15.278], ["Mo", -0.061, 1.577, 15.514], ["Mo", -2.349, 9.342, 15.36], ["Mo", -0.013, 7.996, 15.395], ["Mo", 4.432, 6.292, 13.21], ["Mo", 6.645, 4.731, 13.15], ["Mo", 0.001, 3.146, 13.153], ["Mo", 2.2, 1.578, 13.192], ["Mo", 4.454, 0.019, 13.179], ["Mo", 2.227, 7.867, 13.21], ["Mo", 2.216, 4.729, 13.221], ["Mo", 4.436, 3.144, 13.18], ["Mo", 6.659, 1.584, 13.183], ["Mo", 8.899, -0.004, 13.173], ["Mo", -2.242, 7.882, 13.173], ["Mo", -0.006, 6.305, 13.194], ["Mo", 4.443, 4.724, 10.946], ["Mo", 6.688, 3.144, 10.951], ["Mo", -0.004, 1.579, 10.96], ["Mo", 2.229, 0.009, 10.95], ["Mo", 0.001, 7.879, 10.963], ["Mo", 2.227, 6.295, 10.965], ["Mo", 2.229, 3.146, 10.954], ["Mo", 4.451, 1.578, 10.951], ["Mo", 6.687, -0.004, 10.952], ["Mo", 4.453, 7.879, 10.962], ["Mo", -2.232, 6.303, 10.952], ["Mo", 0.005, 4.727, 10.962], ["Mo", 2.437, 8.363, 27.871], ["Mo", 4.54, 6.879, 27.582], ["Mo", -2.083, 5.298, 27.638], ["Mo", 0.143, 3.612, 27.55], ["Mo", 2.618, 2.08, 27.938], ["Mo", 4.632, 0.477, 27.923], ["Mo", 0.332, 6.648, 27.84], ["Mo", 2.593, 5.188, 27.938], ["Mo", 4.776, 3.657, 27.483], ["Mo", 6.904, 2.003, 27.652], ["Mo", 0.324, 0.625, 27.684], ["Mo", -1.952, 8.382, 27.802], ["Mo", 6.977, 0.48, 30.005], ["Mo", 4.72, 8.341, 29.966], ["Mo", -1.977, 6.759, 29.969], ["Mo", 0.248, 5.18, 29.999], ["Mo", 2.506, 3.618, 30.014], ["Mo", 4.782, 2.074, 30.016], ["Mo", 0.257, 8.341, 30.049], ["Mo", 2.508, 6.755, 30.057], ["Mo", 4.763, 5.209, 29.988], ["Mo", 6.954, 3.618, 29.894], ["Mo", 0.266, 2.04, 29.959], ["Mo", 2.474, 0.473, 30.055], ["Mo", 6.973, 2.055, 32.223], ["Mo", 0.266, 0.471, 32.23], ["Mo", -1.963, 8.339, 32.231], ["Mo", 0.259, 6.764, 32.238], ["Mo", 2.507, 5.203, 32.24], ["Mo", 4.742, 3.628, 32.213], ["Mo", 4.739, 0.477, 32.237], ["Mo", 2.508, 8.357, 32.237], ["Mo", 4.74, 6.771, 32.222], ["Mo", -1.955, 5.194, 32.218], ["Mo", 0.265, 3.617, 32.216], ["Mo", 2.506, 2.044, 32.235], ["N", 4.861, 2.079, 21.78], ["N", -0.154, 0.62, 21.583], ["Ti", 0.201, 8.341, 25.674], ["N", 4.031, 7.479, 19.316], ["Ti", 0.623, 3.594, 17.739], ["Ti", 4.253, 3.676, 23.256], ["Ti", -2.841, 7.673, 25.362], ["N", 5.328, 4.895, 22.047], ["Ti", 6.736, 1.941, 17.825], ["Ti", 2.153, 4.156, 20.15], ["Ti", -2.937, 7.487, 17.959], ["N", -2.841, 9.202, 19.067], ["N", 0.713, 7.003, 24.244], ["Ti", 3.386, 9.147, 25.434], ["Ti", -3.563, 8.784, 22.693], ["N", -1.722, 9.294, 21.68], ["Ti", 6.49, 1.24, 22.63], ["Ti", -1.767, 5.196, 22.701], ["Ti", 6.683, 3.607, 25.237], ["N", -0.53, 4.059, 23.916], ["Ti", 2.357, 0.826, 25.413], ["N", 2.917, 7.881, 16.862], ["N", 5.163, 0.216, 16.643], ["Ti", 1.217, 3.944, 22.913], ["N", 2.084, 2.406, 23.892], ["Ti", -0.312, 5.574, 25.265], ["N", -0.551, 6.394, 21.598], ["Ti", 5.119, 0.364, 20.417], ["Ti", 1.58, 1.104, 20.457], ["Ti", 3.377, 1.301, 22.833], ["N", -1.504, 7.88, 16.723], ["Ti", 5.53, 3.462, 20.596], ["N", 6.111, 0.215, 26.477], ["N", 4.142, 4.583, 19.381], ["Ti", -1.484, 7.815, 20.237], ["Ti", -0.919, 2.115, 20.451], ["N", 0.738, 0.034, 24.499], ["Ti", 1.971, 6.859, 22.65], ["N", 0.562, 3.397, 21.119], ["N", 4.215, 7.098, 25.453], ["N", 1.052, 5.321, 19.019], ["N", 4.012, 0.16, 24.277], ["N", 2.2, 2.517, 19.036], ["Ti", 2.963, 6.081, 18.239], ["N", 5.121, 6.154, 16.798], ["Ti", 1.426, 8.613, 17.983], ["N", 7.097, 1.6, 24.451], ["Ti", 4.593, 6.198, 23.612], ["N", 2.749, 4.603, 16.821], ["Ti", -0.221, 6.537, 17.853], ["N", -0.029, 1.683, 17.6], ["N", 6.89, 0.448, 19.273], ["N", 4.673, 3.521, 25.311], ["N", 3.914, 7.358, 22.194], ["Ti", 6.384, 4.737, 17.821], ["N", -1.217, 6.931, 26.427], ["N", 2.779, 5.12, 23.822], ["N", 5.345, 3.151, 16.801], ["Ti", 4.427, 6.09, 20.669], ["Ti", -0.589, 4.995, 20.128], ["Ti", 5.222, 1.505, 25.257], ["N", 1.508, 8.796, 21.877], ["Ti", 2.654, 3.642, 25.543], ["Ti", -0.684, 7.888, 22.95], ["N", 1.178, 5.103, 26.423], ["Ti", 2.383, 6.422, 25.417], ["N", 7.206, 3.444, 19.172], ["Ti", 3.726, 3.283, 17.961], ["Ti", 3.21, 8.642, 20.772], ["Ti", 0.098, 2.166, 24.779], ["N", 0.035, 8.276, 19.285], ["N", 1.212, 2.185, 26.435], ["Ti", 1.94, 1.128, 17.645], ["N", -2.373, 6.973, 23.566], ["Ti", 4.028, 9.221, 18.085], ["N", -1.934, 6.215, 19.104]]}, "run_times": ["r²SCAN relaxation of a bulk crystal, in our DFT code (1 atoms): 5 s on 8 vCPUs (AMD EPYC).", "r²SCAN relaxation of the bulk crystals on their common plane lattice, in our DFT code (1 atoms): 9 s on 8 vCPUs (AMD EPYC).", "melting and quenching of the film with the learned potentials PET-MAD-XS and PET-MAD (196 atoms): 2,368 s on 16 vCPUs (AMD EPYC).", "r²SCAN relaxation of the stack, in our DFT code, 3 runs (196 atoms): 62 to 147 s each on one H200.", "r²SCAN single point, in our DFT code, 27 runs (60 to 196 atoms): 39 to 280 s each on one H200.", "search for the weakest rigid cut with the learned potentials PET-MAD-XS and PET-MAD, 3 runs (196 atoms): 116 to 202 s each on 16 vCPUs (AMD EPYC).", "r²SCAN relaxation of one of the parted halves, in our DFT code, 7 runs (60 to 136 atoms): 12 to 50 s each on one H200.", "PBEsol relaxation of a bulk crystal, in our DFT code (1 atoms): 5 s on 8 vCPUs (AMD EPYC).", "PBEsol single point, in our DFT code, 8 runs (60 to 196 atoms): 22 to 58 s each on one H200.", "RPBE relaxation of a bulk crystal, in our DFT code (1 atoms): 5 s on 8 vCPUs (AMD EPYC).", "RPBE single point, in our DFT code, 8 runs (60 to 196 atoms): 22 to 63 s each on one H200.", "r²SCAN relaxation of one of the parted halves, in our DFT code (81 atoms): 374 s on 16 vCPUs (AMD EPYC).", "RPBE single point, in our DFT code (81 atoms): 38 s on one H100.", "r²SCAN single point, in our DFT code, in which at least one calculation stopped for want of memory, 7 runs: 439 to 906 s each on 16 vCPUs (AMD EPYC).", "r²SCAN single point, in our DFT code, 2 runs (63 to 136 atoms): 78 to 304 s each on one H100.", "PBEsol single point, in our DFT code (60 atoms): 812 s on 16 vCPUs (AMD EPYC).", "RPBE single point, in our DFT code, in which at least one calculation stopped for want of memory: 375 s on 16 vCPUs (AMD EPYC).", "r²SCAN transmission in our DFT code, 3 runs (316 atoms): 169 to 449 s each on one H200.", "PBEsol transmission in our DFT code (316 atoms): 340 s on one H200.", "LDA transmission in our DFT code (316 atoms): 335 s on one H200.", "r²SCAN transmission in our DFT code (316 atoms): 200 s on one H100."]}